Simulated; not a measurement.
{"formula": "LiPd7", "space_group": "Fm-3m", "property": "magnetocrystalline anisotropy and orbital moments", "method": {"name": "r²SCAN with spin–orbit coupling, by second variation with a local stand-in for r²SCAN's exchange–correlation kernel in the spins' response", "program": "dft", "known_error": "We haven't tested its orbital moments against measurements."}, "notes": ["Orbital moments are means over a site's atoms, within atomic spheres, in second variation, and positive where parallel to the atom's spin.", "The finest k-mesh has 343 points, with 74 empty bands and a smearing of 0.1 eV.", "An element's sites are numbered as they come in the structure."], "caution": "The crystal's structure or ground state is in some doubt; see the notes after the results.", "values": {"anisotropy_constant_MJ_per_m3": null, "spin_magnetisation_T": 0.24, "orbital_moments_μB": {"spins along a": {"Pd1": 0.036, "Pd2": 0.038}}}, "structure": {"cell": {"a": 7.756}, "sites": [["Li", "4a", 0, 0, 0], ["Pd", "4b", 0.5, 0.5, 0.5], ["Pd", "24d", 0, 0.25, 0.25]], "relaxed_in": "r²SCAN", "starting_structure": "a calculated one from the Materials Project"}, "ground_state": {"method": "r²SCAN", "program": "dft", "energy_above_hull_meV_per_atom": 0, "magnetic_order": "ferromagnetic", "kind_of_order_is_decided_in_this_method": false}, "notes_on_the_results": {"notes": ["Spin–orbit coupling is added to the collinear state by second variation. In r²SCAN the spin moments within atomic spheres are Pd1 0.33, Pd2 0.36 μB.", "The crystal and its order are cubic, so to second order in the coupling no direction is favoured. The fourth-order constant that is left isn't calculated. In a metal it is usually some hundredths of a MJ/m³, but can be much more where an atom has a large orbital moment.", "The remaining notes are on the crystal's structure and ground state.", "The magnetic order is undecided, since the lowest states are too close to rank with confidence. DFT often gives a metal weak moments that the real one lacks, so this one's may not be real."]}, "run_times": {"this_property": ["r²SCAN single point with force-theorem magnetic anisotropy (8 atoms, 7×7×7 k-mesh, spin-polarised): 33 s on 4 vCPUs (AMD EPYC)."]}}